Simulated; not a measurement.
{"formula": "Nb3V", "space_group": "Cmcm", "property": "magnetocrystalline anisotropy and orbital moments", "method": {"name": "r²SCAN with spin–orbit coupling, in the projected form, by second variation, summed by tetrahedra", "program": "dft", "known_error": "On 20 ferromagnetic metals in our tests, given their measured structures and orders, it had the measured easy direction for 16 and the anisotropy constant within a factor of two for 10, but another order can reverse its sign. r²SCAN has no unique form for spins that can tilt. On 60 random magnets with small cells, in the DFT code but with smearing, older PAW data and coarser k-meshes, the spin–orbit part in its multicollinear form, which we trust less, differed from the projected form's by a median of 21%, and had the other sign for 6. In the projected form, second variation came within 10% of self-consistent runs for 56 of the 58 of those that had both."}, "notes": ["In the calculated order, spins are opposed in half of the V–V pairs at 2.77 Å and in all at 3.26 Å. The real crystal's pattern can be another.", "The anisotropy is for 0 K, and includes the dipolar energy. We haven't tested the orbital moments against measurements.", "An element's sites are numbered as they come in the structure.", "The remaining notes are on the crystal's structure and ground state.", "r²SCAN can give a metal moments that are too large, or that the real one lacks, and can choose the wrong order."], "caution": "The crystal's structure or ground state is in some doubt; see the notes after the results.", "values": {"anisotropy_constant_MJ_per_m3": 0.15, "anisotropy_energy_meV_per_magnetic_atom": 0.063, "easy_axis": "[0 −0.77 1]", "hard_axis": "a", "direction_is_clear_of_the_k_point_error": true, "orbital_moments_μB": {"spins along [0 −0.77 1]": {"Nb1": -0.003, "V": -0.046}, "spins along [0 0.16 1]": {"Nb1": 0.001, "V": -0.048}}}, "structure": {"cell": {"a": 9.203, "b": 9.149, "c": 3.261}, "sites": [["Nb", "4c", 0, 0.1281, 0.25], ["Nb", "8g", 0.2461, 0.3755, 0.25], ["V", "4c", 0, 0.6221, 0.25]], "relaxed_in": "r²SCAN", "starting_structure": "a calculated one from the Alexandria database"}, "ground_state": {"method": "r²SCAN", "program": "dft", "energy_above_hull_meV_per_atom": 58, "magnetic_order": "antiferromagnetic"}, "notes_on_the_results": {"notes": ["Spin–orbit coupling is added to the collinear state by second variation. In r²SCAN the spin moments within atomic spheres are V ±1.43 μB.", "The easiest direction is [0 −0.77 1]. Spins along [0 0.16 1] cost 0.063 meV per magnetic atom more, and along a, the hardest, 0.117. The barrier between the first two is K = 0.147 MJ/m³, to within about 0.008 from the k-points and how they are summed. The order has less symmetry than the crystal, and these directions are for one of its domains.", "In meV per magnetic atom, the energy along [0 0.16 1] less that along [0 −0.77 1] is made of +0.041 from spin–orbit coupling in second variation with smearing, +0.003 from removing the smearing and +0.020 from the dipolar fields between the atoms (without a sample's shape). Half the change in each element's spin–orbit energy is Nb +0.060, V −0.018. That splits what two elements cause together equally between them, and would add up to the first part if second order were exact.", "Orbital moments are means over a site's atoms, projected on orthogonalised (Löwdin) atomic orbitals, in second variation, and positive where parallel to the atom's spin.", "The dipolar part is summed over the spin density of the run without spin–orbit coupling. It leaves out each atom's field on itself, taking an atom to be all the points that lie nearest to it.", "In its projected form, r²SCAN sees the spin density only along the direction that is being tested, so a tilt of the spins away from that direction has no exchange field.", "The finest k-mesh has 1,200 points. The directions' energies are summed on it by tetrahedra, which have no smearing but converge more slowly with the k-mesh. The density, the spin and orbital moments and the elements' shares have a Gaussian smearing of 0.1 eV. The PAW data and the cutoff, of 429 eV, are the defaults of the DFT code.", "The remaining notes are on the crystal's structure and ground state.", "A non-collinear magnetic order, of which none was calculated, is likely to be lower.", "In its magnetic order, a distortion shifts atoms by up to 0.01 Å, which is averaged out in the structure that is given."]}, "run_times": {"this_property": ["r²SCAN single point (16 atoms, 150 k-points, spin-polarised): 22 s on 8 vCPUs (Intel Xeon).", "NumPy and SciPy, dipolar sum over the spin density: 5 s on 8 vCPUs (Intel Xeon).", "r²SCAN single point with force-theorem magnetic anisotropy, continued from the converged state (16 atoms, 150 k-points, 1,200-point k-mesh for the non-self-consistent bands, spin-polarised): 6.7 min on 8 vCPUs (Intel Xeon).", "Together these used 57 vCPU-minutes."]}}